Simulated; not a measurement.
{"what": "The passage of one Nb atom through monolayer 1H-MoSe₂ with one Se vacancy in the upper face.", "series": ["Metals through monolayer 1H-MoSe₂ with one Se vacancy in the upper face (the metal changes)", "Nb through openings in monolayer 1H-MoSe₂ (the opening changes)", "Nb through sheets with one chalcogen vacancy in the upper face (the sheet changes)"], "method": "Plane-wave PAW DFT in our DFT code, with a smooth cutoff about 450 eV, Gaussian smearing of 0.01 eV, a dipole correction and a search for lower electronic states at each minimum and top. Structures, and every value that names no other method, are from r²SCAN+rVV10 on Γ alone, at its own lattice constant. The values of HSE06+rVV10, rev-vdW-DF2, RPBE are single points at those structures, and not their own minima or saddles. HSE06's rVV10 has our DFT code's own fitted damping. RPBE has no dispersion. Each value under energies includes the change that r²SCAN+rVV10 gave on a Γ-centred 3×3 k-mesh. The periodic cell is neutral, with one guest, and the sheet free-standing, with no substrate, metal film or field. Energies are static, with no zero-point or thermal terms, and with collinear spin and no spin–orbit coupling.", "search": "The learned potential PET-MAD-S 1.6 proposed the structures: it dropped the atom on up to ten spots of each face (or of one, where they're alike) and put it at 16 random places in the sheet, all within 2.5 Å of the defect's middle, and relaxed 14 ways through, of which 1 had its minima relaxed in DFT. The minima and tops given here were then relaxed in r²SCAN+rVV10, with every atom free and the cell fixed, the tops by a climbing elastic band. The atom was also dropped into the widest channel in r²SCAN+rVV10 itself. The path is the lowest over all those hops, which may be joined through copies by symmetry. Hops that looked far lower than the highest weren't climbed. No path was tried on which the atom stays behind in place of one of the sheet's, so a lower route may exist. The landings and the path were chosen on the coarser k-mesh. In choosing the deepest minimum, one more within 0.15 eV of the lowest was also compared on the finer one.", "lab_check": "The barriers are unchecked, as we found no measured one for a metal's passage through a known opening. Against related measurements, mostly on supported sheets or bulk crystals, r²SCAN+rVV10 missed two of our marks. Taking a top under the free atom's energy plus 0.3 eV as passable, it gave 4 of 5 reported outcomes (3 of them inferred with DFT's help), but not the only one that was blocked, Au at bilayer silica. For K on graphene it gave a binding 46% (0.46 eV) stronger, and a height just over 7% lower, than those on graphite, against marks of 25% and 7%. It met our marks on 6 bond lengths in graphene's holes (1.2% off on average; 4 are EXAFS fits of N-doped carbon powders) and on adatoms' sites and magnetism (5 of 6 right, but not Co's site).", "known_errors": "The search can miss a lower path or minimum. A second one, with other random starts and twice the effort, moved 5 of 58 random cases' barriers by over 0.1 eV: one down by 0.4 eV (53%), and four up by 8 to 14%. Another learned potential led DFT to a barrier over 0.1 eV lower in 2 of 27 (by 4 to 5%), and to such a deeper minimum in 1 of 28 (by 7% of its binding). Cells about twice as large moved 10 barriers by 0.05 eV on average (1.5% of their mean, but 45% of the smallest), and their binding energies by up to 7%, though the cases that depend most on the k-mesh weren't among them. In 4 cases VASP, on the same structures, differed by up to 0.02 eV in the barrier (at most 8%) and up to 0.13 eV in the binding energy (29% of that one).", "definitions": "A minimum counts if the guest has pulled none of the sheet's atoms from its place and lies within 3.3 Å of the defect's axis, or else only where no other was found. A landing is the lowest such one that an atom dropped from that side relaxed into, which can lie within the sheet, or at which the proposed paths stopped at over 2.2 Å from the middle on that side, if the way from there has the same top. A barrier is the path's top over that landing, so it leaves out the energy to get away again afterwards. The binding energy is the free atom's and the empty sheet's, less that of the deepest minimum that counts, which needn't lie on the path. A height is over the sheet's middle plane, as that lies about the atom. The solid metal is bcc Nb.", "empty_sheet": {"cell": "Mo27Se53", "unstrained_lattice_constant_A": 3.304, "faces_are_alike": false, "widest_straight_channel_radius_to_the_nuclei_A": 1.83, "cell_moment_muB": {"r²SCAN+rVV10": 0.0, "HSE06+rVV10": 0.0, "rev-vdW-DF2": 0.0, "RPBE": 0.0}, "highest_filled_and_lowest_empty_level_from_the_upper_vacuum_eV": {"r²SCAN+rVV10": [-5.6, -4.42], "HSE06+rVV10": [-5.84, -4.23]}, "about": "This is the lowest form that was found from starts near the plain cut. One whose atoms have hopped to other sites could be lower.", "largest_move_as_the_opening_relaxed_A": 0.16}, "free_atom_moment_muB": {"r²SCAN+rVV10": 5.0, "HSE06+rVV10": 5.0, "rev-vdW-DF2": 5.0, "RPBE": 5.0}, "outcome": "On the way from below the atom meets a trap, out of which it has to climb about 2.2 eV in r²SCAN+rVV10, more than the barrier from that side. The highest hop stays outside the sheet, on one face, so the crossing itself is easier than the barrier. In r²SCAN+rVV10 the cell's moment is 1 μB at the upper landing and 5 at the top, so the barrier assumes that the spin changes freely on the way.", "energies": {"barrier_from_above_eV": {"r²SCAN+rVV10": 3.68, "HSE06+rVV10": 3.74, "rev-vdW-DF2": 3.9, "RPBE": 3.64}, "barrier_from_below_eV": {"r²SCAN+rVV10": 0.56, "HSE06+rVV10": 0.59, "rev-vdW-DF2": 0.57, "RPBE": 0.61}, "binding_energy_eV": {"r²SCAN+rVV10": 5.56, "HSE06+rVV10": 5.82, "rev-vdW-DF2": 5.94, "RPBE": 4.89}, "top_over_the_free_atom_eV": {"r²SCAN+rVV10": -1.88, "HSE06+rVV10": -2.08, "rev-vdW-DF2": -2.04, "RPBE": -1.25}, "deepest_minimum_over_the_solid_metal_eV": {"r²SCAN+rVV10": 1.2}, "top_over_the_solid_metal_eV": {"r²SCAN+rVV10": 4.88}, "deepest_minimum_over_an_adatom_on_the_perfect_sheet_eV": {"r²SCAN+rVV10": -3.37, "HSE06+rVV10": -3.55, "rev-vdW-DF2": -3.48, "RPBE": -3.19}, "top_over_an_adatom_on_the_perfect_sheet_eV": {"r²SCAN+rVV10": 0.31, "HSE06+rVV10": 0.19, "rev-vdW-DF2": 0.43, "RPBE": 0.45}}, "agreement": {"barrier_from_above": "The 4 functionals span 0.26 eV (7% of r²SCAN+rVV10's value), and agree on the sign.", "binding_energy": "The 4 functionals span 1.05 eV (19% of r²SCAN+rVV10's value), and agree on the sign.", "top_over_the_free_atom": "The 4 functionals span 0.83 eV (44% of r²SCAN+rVV10's value), and agree on the sign."}, "rates": {"about": "log₁₀ of the passages a second of an atom at the upper landing, by Arrhenius's law with an assumed, and not calculated, attempt frequency of 10¹³ per second. It leaves out getting away on the far side, and the atom's leaving by easier ways.", "at_100_C": {"r²SCAN+rVV10": -36.7, "HSE06+rVV10": -37.5, "rev-vdW-DF2": -39.7, "RPBE": -36.2, "spread_in_decades": 3.5}, "at_400_C": {"r²SCAN+rVV10": -14.6, "HSE06+rVV10": -15.0, "rev-vdW-DF2": -16.2, "RPBE": -14.3, "spread_in_decades": 1.9}}, "landing_from_above": {"height_A": 1.93, "nearest_neighbours_A": {"Mo": [2.6, 2.61, 2.8], "Se": [2.91, 2.91]}, "guest_hirshfeld_moment_muB": 0.87, "guest_bader_charge_e": 0.85, "largest_move_of_a_sheet_atom_A": 0.11, "cell_moment_muB": {"r²SCAN+rVV10": 1.0, "HSE06+rVV10": 1.0, "rev-vdW-DF2": 1.0, "RPBE": 1.0}, "highest_filled_and_lowest_empty_level_from_the_upper_vacuum_eV": {"r²SCAN+rVV10": [-4.52, -3.88], "HSE06+rVV10": [-4.94, -3.72]}}, "landing_from_below": {"height_A": -3.11, "nearest_neighbours_A": {"Se": [2.51, 2.51, 2.52], "Mo": [3.05]}, "guest_hirshfeld_moment_muB": 2.68, "guest_bader_charge_e": 0.98, "largest_move_of_a_sheet_atom_A": 0.23, "cell_moment_muB": {"r²SCAN+rVV10": 5.0, "HSE06+rVV10": 5.0, "rev-vdW-DF2": 5.0, "RPBE": 5.0}, "highest_filled_and_lowest_empty_level_from_the_upper_vacuum_eV": {"r²SCAN+rVV10": [-4.9, -4.35], "HSE06+rVV10": [-5.12, -4.19]}}, "top_of_the_path": {"height_A": -3.03, "nearest_neighbours_A": {"Se": [2.45, 2.46, 2.52]}, "guest_hirshfeld_moment_muB": 2.71, "guest_bader_charge_e": 0.97, "largest_move_of_a_sheet_atom_A": 0.22, "cell_moment_muB": {"r²SCAN+rVV10": 5.0, "HSE06+rVV10": 5.0, "rev-vdW-DF2": 5.0, "RPBE": 5.0}, "highest_filled_and_lowest_empty_level_from_the_upper_vacuum_eV": {"r²SCAN+rVV10": [-4.77, -4.39], "HSE06+rVV10": [-4.99, -4.17]}, "energy_of_bending_the_sheet_alone_eV": 0.44}, "path": {"about": "From above to below, in r²SCAN+rVV10, without the finer mesh. Energies count from the landing from above, and the images' include the smearing's entropy.", "steps": [{"minimum_eV": 0.0, "height_A": 1.93, "nearest_neighbours_A": {"Mo": [2.6, 2.61, 2.8], "Se": [2.91, 2.91]}}, {"hop": "climbed", "top_eV": 3.59, "images_height_A": [1.93, 1.78, 1.17, 0.76, 0.12, 0.06, 0.02, -0.08, -0.27], "images_eV": [0.0, 0.14, 0.6, 1.92, 2.57, 2.97, 3.59, 2.7, 2.48], "images_cell_moment_muB": [1.0, 1.0, 1.0, 1.0, 1.0, 1.0, 1.0, 1.0, 1.0]}, {"minimum_eV": 2.48, "height_A": -0.27, "nearest_neighbours_A": {"Se": [2.45, 2.46, 2.62, 2.78, 2.96], "Mo": [2.58, 2.59, 2.85, 3.26]}}, {"hop": "climbed", "top_eV": 2.88, "images_height_A": [-0.27, -0.96, -1.14, -0.99, -0.81], "images_eV": [2.48, 2.83, 2.88, 2.74, 2.59], "images_cell_moment_muB": [1.0, 1.0, 1.0, 1.0, 1.0]}, {"minimum_eV": 2.59, "height_A": -0.81, "nearest_neighbours_A": {"Se": [2.43, 2.46, 2.76, 2.79, 2.87, 2.98], "Mo": [2.56, 2.74, 2.77]}}, {"hop": "climbed", "top_eV": 2.92, "images_height_A": [-0.81, -1.05, -1.16, -1.13, -1.11, -1.18, -1.76, -2.04], "images_eV": [2.59, 2.81, 2.81, 2.92, 1.87, 1.71, 1.78, 1.4], "images_cell_moment_muB": [1.0, 1.0, 1.0, 1.0, 1.0, 1.0, 1.0, 1.0], "its_dips_relaxed": [{"minimum_eV": 1.64, "height_A": -1.07, "nearest_neighbours_A": {"Se": [2.38, 2.57, 2.64, 2.69], "Mo": [2.59, 2.59, 3.11, 3.14]}}]}, {"minimum_eV": 1.4, "height_A": -2.04, "nearest_neighbours_A": {"Se": [2.32, 2.61, 2.68], "Mo": [2.66, 2.72, 3.27]}}, {"hop": "climbed", "top_eV": 3.66, "images_height_A": [-2.04, -1.95, -1.7, -1.74, -1.76, -1.76, -1.97, -1.81, -2.45, -2.68], "images_eV": [1.4, 1.69, 2.72, 3.01, 2.7, 2.61, 1.59, 2.06, 3.66, 3.45], "images_cell_moment_muB": [1.0, 1.0, 1.0, 1.0, 1.0, 1.0, 1.0, 1.0, 3.0, 5.0], "its_dips_relaxed": [{"minimum_eV": 1.4, "height_A": -2.04, "nearest_neighbours_A": {"Se": [2.32, 2.61, 2.69], "Mo": [2.66, 2.72, 3.27]}}]}, {"minimum_eV": 3.45, "height_A": -2.68, "nearest_neighbours_A": {"Se": [2.39, 2.41, 2.41], "Mo": [3.2, 3.2, 3.28]}}, {"hop": "climbed", "top_eV": 3.66, "images_height_A": [-2.68, -3.03, -3.27, -3.26, -3.11], "images_eV": [3.45, 3.66, 3.61, 3.37, 3.11], "images_cell_moment_muB": [5.0, 5.0, 5.0, 5.0, 5.0]}, {"minimum_eV": 3.11, "height_A": -3.11, "nearest_neighbours_A": {"Se": [2.51, 2.51, 2.52], "Mo": [3.05]}}], "crosses_this_far_from_the_axis_A": 2.2}, "structures": {"about": "Cartesian positions in Å, from r²SCAN+rVV10, of the guest and of 24 of the sheet's atoms about its way.", "cell": [[14.866, 8.583, 0.0], [-14.866, 8.583, 0.0], [0.0, 0.0, 17.0]], "empty": ["Mo 3.26 -1.88 -0.04", "Mo 1.57 0.90 -0.10", "Se 3.19 0.00 1.62", "Se 3.29 0.02 -1.70", "Mo -1.57 0.90 -0.10", "Se 0.00 0.00 -1.81", "Se -1.60 2.76 1.62", "Se -1.66 2.84 -1.70", "Mo 0.00 3.77 -0.04", "Se 1.60 2.76 1.62", "Se 1.66 2.84 -1.70", "Mo -1.64 -4.75 0.00", "Mo -3.26 -1.88 -0.04", "Se -1.59 -2.76 1.62", "Se -1.63 -2.86 -1.70", "Mo 1.64 -4.75 0.00", "Mo 0.00 -1.81 -0.10", "Se 1.59 -2.76 1.62", "Se 1.63 -2.86 -1.70", "Se -4.91 -2.83 1.65", "Se -4.95 -2.86 -1.65", "Mo -4.93 0.95 0.00", "Se -3.19 0.00 1.62", "Se -3.29 0.02 -1.70"], "landing_from_above": ["Nb -0.26 -0.15 1.76", "Mo 3.31 -1.90 -0.04", "Mo 1.56 0.90 -0.10", "Se 3.18 0.00 1.63", "Se 3.31 0.00 -1.70", "Mo -1.62 0.91 -0.19", "Se 0.00 0.00 -1.88", "Se -1.57 2.75 1.59", "Se -1.64 2.92 -1.74", "Mo 0.01 3.81 -0.04", "Se 1.59 2.76 1.63", "Se 1.65 2.87 -1.70", "Mo -1.64 -4.73 0.00", "Mo -3.33 -1.92 -0.06", "Se -1.61 -2.72 1.62", "Se -1.71 -2.89 -1.75", "Mo 1.64 -4.74 -0.01", "Mo -0.02 -1.86 -0.19", "Se 1.59 -2.74 1.59", "Se 1.71 -2.88 -1.74", "Se -4.94 -2.85 1.66", "Se -5.01 -2.89 -1.67", "Mo -4.92 0.95 0.00", "Se -3.16 -0.03 1.62", "Se -3.36 -0.03 -1.75"], "landing_from_below": ["Nb 0.00 -1.97 -3.29", "Mo 3.31 -1.87 -0.06", "Mo 1.60 0.94 -0.11", "Se 3.19 0.00 1.61", "Se 3.33 0.04 -1.71", "Mo -1.60 0.95 -0.12", "Se 0.00 0.07 -1.80", "Se -1.59 2.76 1.63", "Se -1.68 2.88 -1.70", "Mo 0.00 3.78 -0.03", "Se 1.59 2.76 1.63", "Se 1.68 2.88 -1.70", "Mo -1.64 -4.78 -0.03", "Mo -3.31 -1.87 -0.06", "Se -1.58 -2.76 1.53", "Se -1.79 -2.95 -1.82", "Mo 1.64 -4.77 -0.03", "Mo 0.00 -1.91 -0.23", "Se 1.58 -2.76 1.53", "Se 1.79 -2.95 -1.83", "Se -4.91 -2.83 1.65", "Se -5.01 -2.86 -1.65", "Mo -4.94 0.96 0.01", "Se -3.19 0.01 1.60", "Se -3.33 0.04 -1.71"], "top_of_the_path": ["Nb -1.59 -1.04 -3.19", "Mo 3.28 -1.89 -0.06", "Mo 1.62 0.95 -0.10", "Se 3.19 -0.01 1.62", "Se 3.35 0.04 -1.70", "Mo -1.59 0.98 -0.21", "Se 0.13 0.13 -1.87", "Se -1.59 2.74 1.58", "Se -1.67 2.93 -1.76", "Mo 0.01 3.79 -0.04", "Se 1.60 2.77 1.63", "Se 1.71 2.90 -1.69", "Mo -1.65 -4.82 -0.01", "Mo -3.31 -1.91 -0.12", "Se -1.58 -2.76 1.49", "Se -1.68 -3.05 -1.79", "Mo 1.64 -4.75 -0.02", "Mo 0.04 -1.86 -0.25", "Se 1.56 -2.74 1.55", "Se 1.70 -2.91 -1.78", "Se -4.89 -2.82 1.62", "Se -5.01 -2.89 -1.69", "Mo -4.98 0.98 0.00", "Se -3.18 0.00 1.51", "Se -3.41 0.05 -1.81"]}, "run_times": ["relaxation with r²SCAN+rVV10 in our DFT code (3 atoms): 7 s on 8 vCPUs (AMD EPYC).", "starting structures, relaxed by the learned potential PET-MAD-S 1.6 (80 atoms): 46 s on 4 vCPUs (AMD EPYC).", "r²SCAN+rVV10 relaxations in our DFT code, with searches for lower electronic states, 26 runs (80 to 81 atoms): 147 to 4,242 s each on 16 vCPUs (AMD EPYC, Intel Xeon).", "a search for resting places and paths, by the learned potential PET-MAD-S 1.6 (81 atoms): 2,412 s on 8 vCPUs (AMD EPYC).", "r²SCAN+rVV10 climbing elastic band in our DFT code, with a search for lower electronic states at its top, 6 runs (81 atoms): 1,122 to 9,756 s each on 16 vCPUs (AMD EPYC, Intel Xeon).", "single points in our DFT code, with searches for lower electronic states, by r²SCAN+rVV10, rev-vdW-DF2, RPBE, 6 runs (1 to 81 atoms): 61 to 4,893 s each on 16 vCPUs (AMD EPYC, AMD EPYC 9755, Intel Xeon).", "HSE06+rVV10 single point in our DFT code, started from r²SCAN+rVV10's, with searches for lower electronic states, 4 runs (80 to 81 atoms): 45 to 132 s each on one H100.", "single points in our DFT code, with searches for lower electronic states, by r²SCAN+rVV10 (80 atoms): 196 s on 16 vCPUs (AMD EPYC).", "HSE06+rVV10 single point in our DFT code, started from r²SCAN+rVV10's, with searches for lower electronic states (1 atoms): 25 s on one H200.", "r²SCAN+rVV10 relaxation of the solid metal in our DFT code (1 atoms): 9 s on 8 vCPUs (AMD EPYC)."]}